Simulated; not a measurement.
{"property": "binding of a point defect to a dislocation", "host": "BN", "host_structure": "zinc-blende", "dislocation": "perfect screw dislocation", "burgers_vector": "1/2⟨110⟩, 2.55 Å long", "line": "⟨110⟩", "form": "another bonding, which relaxed from the start 'shuffle set, in the middle of a six-membered ring' (rings as seen along the line)", "defect": "C in place of B", "series": ["Substitutes for B, and its vacancy, at the perfect screw dislocation (glide set) in c-BN, by defect", "C in place of B at the dislocations of c-BN, by dislocation"], "definition": "The defect's energy in the perfect crystal less that at its best place found at the core, each over the same cell without it, so that a positive value means attraction. The defect is defined by the atoms added and removed, and may take any shape. The main value has the Fermi level at the middle of each method's own gap, and on each side the charge that HSE06 makes stable there, among those found. The cores' own bands keep their filling.", "cell": "A periodic cell of 576 atoms, 10.2 Å long along the line, has two straight dislocations of opposite sign. Each lies 13 Å from the nearest other, and the cell was strained to cancel its mean stress, except along the line. They were begun undissociated, and the cell is too small for widely split partials. One dislocation takes the defect.", "method": "Plane-wave PAW DFT in our DFT code, at 0 K, with no vibrations or spin–orbit coupling. Every run has a cutoff of 330 eV (the middle of its fade, and below the program's default for many elements) and Gaussian smearing of 0.01 eV. r²SCAN relaxed the structures, at its own lattice. The values in HSE06 and a dielectric-dependent r²SCAN hybrid (22.4% exact exchange, which is 1/ε∞ in r²SCAN) are single points on those. Each supercell's energy follows our DFT code's search for lower electronic states, magnetic ones included. The reference is a perfect supercell of 576 atoms with the same length along the line. Forces are under 0.02 eV/Å, at the k-point (¼, ¼, ¼). Charged cells have Kumagai and Oba's correction, with r²SCAN's static permittivity (a mean of 6.9), and the two cells are aligned by the potential at the atoms farthest from the cores. A charge counts only where our own test finds its carriers bound to the defect, and not spread through the cell or along a core. A carrier that only a hybrid's own relaxation would trap is missed.", "search": "At the core the learned potential PET-MAD made 53 relaxations, from unlike sites and from random leaps. At each charge of the main search another learned potential relaxed 29 starts. DFT relaxed 12 structures: the lowest of those and some sites picked for their strain or bonding, and at other charges its own lowest and some with a bond opened. The perfect crystal was searched likewise, with 12 in DFT.", "known_errors": "This kind of calculation missed its small check against measurements. In Si, r²SCAN binds neutral O 44% and neutral B 90% more strongly than measured, and neutral Au 53% more weakly, though measurements average over sites. A weaker check of sites, mostly against images of nitride alloys, passed with 9 of 10: in eight cases in GaN, AlN and diamond (four from one experiment) r²SCAN puts the solute on the observed side of the core, as its size alone would, and in GaN it picks the dislocation that gathers more Al, but not the one that gathers more Mg. Binding energies in other hosts, and the charge levels, are unchecked. In 15 repeats, a cell with 1.8 times the atoms changed r²SCAN's binding by 0.025 eV (3%) on average, and by up to 0.08 eV (20%) for a charged dopant in GaAs. In 5, a longer line changed it by 0.016 eV (1%) on average. In 29 random cases, two searches from different seeds, one twice as wide and neither with exchanges of atoms, gave main values within 0.05 eV in 25. For a vacancy and an interstitial in SiC they differed by 0.6 and 0.7 eV (19 and 66%). In 6 cases the energy at some charge differed by over 0.1 eV, so the other charges and the levels are less sure. On 67 bindings in 14 semiconductors, r²SCAN in VASP differed by 0.024 eV (2%) on average, and at most by 0.18 eV (43%), for Cu in InP. That leaves out five in which VASP ended in another spin state, and those in which it gave no value. In 58 tests of r²SCAN, PBEsol and RPBE on small cells, these settings gave forces within 0.5% of those at 600 eV with the default cores.", "charge": {"at_the_core": -1, "in_the_perfect_crystal": 1}, "binding_energy_eV": {"r²SCAN": 1.45, "HSE06": 1.04, "dielectric-dependent r²SCAN hybrid": 1.19}, "agreement": "All find attraction. They span 0.41 eV, or 33% of their mean size.", "by_charge": {"+1": {"r²SCAN at the core": "3 N at 1.27–1.43 Å, 0.0 μB", "r²SCAN in the perfect crystal": "4 N at 1.51 Å, 0.0 μB", "binding_eV": {"r²SCAN": 0.9, "HSE06": 0.87}}, "0": {"r²SCAN at the core": "3 N at 1.33–1.46 Å, 1.0 μB", "r²SCAN in the perfect crystal": "3 N at 1.46 Å, 1.0 μB", "binding_eV": {"r²SCAN": 3.22, "HSE06": 3.31}}, "−1": {"r²SCAN at the core": "3 N + 1 B at 1.38–1.68 Å, 0.0 μB", "r²SCAN in the perfect crystal": "3 N + 1 B at 1.48–1.61 Å, 0.0 μB", "binding_eV": {"r²SCAN": 5.51, "HSE06": 5.54}}, "−3": {"r²SCAN at the core": "leaves electrons in a band", "r²SCAN in the perfect crystal": "leaves electrons in a band"}}, "charge_levels": {"about": "Transitions between the charges that count, in eV above the perfect crystal's valence edge, so with no shallow, hydrogen-like ones. HSE06 has only the charges that r²SCAN makes stable, or nearly so, in or near its gap, at the core or in the crystal. The core's are given only within the window in which the clean core stays neutral, as judged by the clean array's bands and by opening or forming a bond to trap two carriers, with like trials of one.", "r²SCAN": {"crystal's_gap": 5.0, "in_the_perfect_crystal": {"+1/−1": 4.53}, "window": [1.66, 3.68], "at_the_core": {"+1/0": 2.22, "0/−1": 2.23}, "binding_eV_with_the_Fermi_level_at_the_window's_ends": [0.9, 3.82]}, "HSE06": {"crystal's_gap": 5.79, "in_the_perfect_crystal": {"+1/−1": 5.14}, "window": [1.71, 4.51], "at_the_core": {"+1/−1": 2.81}, "binding_eV_with_the_Fermi_level_at_the_window's_ends": [0.87, 4.28]}}, "by_place": {"about": "r²SCAN's binding at each unlike place that it relaxed, with the charge +1 there and in the perfect crystal.", "columns": ["x from the core's middle (Å)", "y", "the clean site's volume (% over the crystal's)", "nearest atoms", "binding (eV)"], "rows": [[-0.6, 0.4, 11.2, "3 N at 1.27–1.43 Å", 0.9], [1.9, 0.2, 1.1, "4 N at 1.42–1.57 Å", 0.5], [2.7, -1.9, 0.5, "4 N at 1.50–1.52 Å", 0.33], [6.4, -6.0, 0.3, "4 N at 1.51 Å", 0.02, "between the dislocations"], [-2.7, 0.3, -1.1, "4 N at 1.46–1.56 Å", -0.35]]}, "structures_in_r²SCAN": {"about": "Of the main states. Atoms are given in Å from the guest, with z along the line, and at the core y normal to {111}. The crystal's nearest neighbours are 1.56 Å apart. A Löwdin charge depends on its basis, and suits only a comparison of the two places.", "clean_core": {"period_ang": 2.55, "in_5.11_ang_of_line": {"rings_of_3_4_5_or_7_atoms": {}, "atoms_without_their_four_usual_neighbours": {"B bonded to 3 N": 2, "N bonded to 3 B": 2}}, "shortest_and_longest_bonds_ang": {"B–N": [1.35, 1.72]}, "least_and_greatest_bond_angle_deg": [99, 122]}, "at_the_core": {"ang_from_the_core's_middle": 0.7, "clean_site's_Voronoi_volume_percent_over_the_crystal's": 11.2, "clean_site's_neighbours": {"N": 3}, "electron's_potential_energy_at_the_clean_site_over_the_far_atoms'_eV": 0.19, "nearest_atoms": "3 N + 1 B at 1.38–1.68 Å", "ang_off_its_site": 0.46, "host_atoms_that_moved_over_0.3_bonds": 0, "Lowdin_charge_e": 0.22, "moment_added_to_the_cell_muB": 0.0, "charge_correction_eV": 0.16, "atoms": ["C 0.00 0.00 0.00", "N 1.08 -0.72 -0.47", "N -1.36 -0.56 -0.21", "N 0.08 1.52 -0.64", "B 0.06 0.10 1.67", "B -0.65 2.12 0.65", "B -2.13 -0.03 1.01", "B 2.44 -0.15 -0.18", "N 0.11 1.61 1.86", "B -1.25 -2.14 0.08", "N 1.14 -0.71 2.12", "B 1.04 -2.18 -0.72", "B -2.08 -0.03 -1.54", "N -1.34 -0.53 2.29", "B 1.59 1.98 -0.96", "N -2.12 1.55 0.82", "N 2.39 1.44 0.14"]}, "in_the_perfect_crystal": {"nearest_atoms": "4 N at 1.51 Å", "ang_off_its_site": 0.0, "host_atoms_that_moved_over_0.3_bonds": 0, "Lowdin_charge_e": 0.44, "moment_added_to_the_cell_muB": 0.0, "charge_correction_eV": 0.16, "atoms": ["C 0.00 0.00 0.00", "N 0.00 1.51 0.00", "N -1.42 -0.50 0.00", "N 0.71 -0.50 -1.23", "N 0.71 -0.50 1.23", "B -0.75 2.08 -1.30", "B -0.75 2.08 1.30", "B -0.02 0.01 -2.56", "B -2.21 0.01 -1.30", "B -2.21 0.01 1.30", "B 1.50 2.08 0.00", "B 2.23 0.01 -1.27", "B 2.23 0.01 1.27", "B -0.02 0.01 2.56", "B 0.73 -2.11 -1.27", "B 0.73 -2.11 1.27", "B -1.46 -2.11 0.00"]}}, "run_times": ["r²SCAN relaxation of the host alone in the dipole's cell, with a search for lower electronic states, in our DFT code (576 atoms): 15 s on one H100.", "a search of a defect's sites and shapes, with the learned potential PET-MAD, 2 runs (576 atoms): 342 to 731 s each on 16 vCPUs (AMD EPYC).", "r²SCAN relaxation of the defect in the dipole's cell, with a search for lower electronic states, in our DFT code, 12 runs (576 atoms): 14 to 34 s each on one H100.", "relaxations with a learned potential, and not DFT, 8 runs (576 atoms): 4 to 14 s each on one shared H100.", "r²SCAN relaxation of the host after the guest has left, in the dipole's cell, with a search for lower electronic states, in our DFT code, 2 runs (576 atoms): 20 to 23 s each on one H100.", "HSE06 single point of the defect in the dipole's cell, with a search for lower electronic states, in our DFT code, 3 runs (576 atoms): 24 to 28 s each on one H100.", "HSE06 single point of the host alone in the dipole's cell, with a search for lower electronic states, in our DFT code (576 atoms): 22 s on one H100.", "r²SCAN relaxation of carriers that the clean core traps, in the dipole's cell, with a search for lower electronic states, in our DFT code, 8 runs (576 atoms): 23 to 86 s each on one H100.", "HSE06 single point of carriers that the clean core traps, in the dipole's cell, with a search for lower electronic states, in our DFT code (576 atoms): 24 s on one H100.", "dielectric-dependent r²SCAN hybrid single point of the defect in the dipole's cell, with a search for lower electronic states, in our DFT code (576 atoms): 30 s on one H100.", "dielectric-dependent r²SCAN hybrid single point of the host alone in the dipole's cell, with a search for lower electronic states, in our DFT code (576 atoms): 36 s on one H100.", "r²SCAN relaxation of the host alone in the perfect supercell, with a search for lower electronic states, in our DFT code (576 atoms): 13 s on one H100.", "r²SCAN relaxation of the defect in the perfect supercell, with a search for lower electronic states, in our DFT code, 12 runs (576 atoms): 16 to 28 s each on one H100.", "HSE06 single point of the defect in the perfect supercell, with a search for lower electronic states, in our DFT code, 3 runs (576 atoms): 22 to 25 s each on one H100.", "HSE06 single point of the host alone in the perfect supercell, with a search for lower electronic states, in our DFT code (576 atoms): 31 s on one H100.", "dielectric-dependent r²SCAN hybrid single point of the defect in the perfect supercell, with a search for lower electronic states, in our DFT code (576 atoms): 29 s on one H100.", "dielectric-dependent r²SCAN hybrid single point of the host alone in the perfect supercell, with a search for lower electronic states, in our DFT code (576 atoms): 41 s on one H100."]}